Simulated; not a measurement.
{"formula": "FrAsSe3", "space_group": "P2_1", "property": "spin–orbit splittings at the band edges", "method": {"name": "r²SCAN with spin–orbit coupling", "program": "dft", "known_error": "In our tests on 11 semiconductors with no atom heavier than tellurium, r²SCAN's split-off energies were typically 5% under the measured ones (in Carrier and Wei, arXiv:cond-mat/0403409), while its gaps are usually too narrow, and its spin splittings have had only one test against measurement (Sakano et al., arXiv:1205.3005)."}, "notes": ["The bands, and so the gap, were made self-consistent with spin–orbit coupling, with no atom moved.", "Coordinates of k are in the reciprocal axes of the conventional cell.", "The remaining notes are on the crystal's structure and ground state.", "Nearly all the compounds of Fr from which the hull is built are copies of like elements' compounds, so a missing competing phase is likelier than usual.", "The gap in r²SCAN+rVV10 is typically 20 to 30% too narrow, by our tests."], "structure": {"cell": {"a": 5.024, "b": 7.959, "c": 8.714, "beta": 99.73}, "sites": [["Fr", "2a", 0.0622, 0, 0.1864], ["As", "2a", 0.2809, 0.0511, 0.7544], ["Se", "2a", 0.0897, 0.405, 0.4165], ["Se", "2a", 0.4163, 0.6149, 0.4406], ["Se", "2a", 0.4852, 0.8349, 0.8991]], "relaxed_in": "r²SCAN+rVV10", "starting_structure": "a guess, made by putting other elements into another crystal's structure, with its cell estimated from like compounds, by learned potentials and a fit to DFT's volumes"}, "values": {"r²SCAN_gap_without_the_coupling_eV": 1.67, "r²SCAN_gap_with_the_coupling_eV": 1.57, "valence_top_at": "near k = (0.4, 0, 0.31)", "conduction_bottom_at": "near k = (0.32, 0, −0.56)", "valence_spin_splitting_meV": 120, "conduction_spin_splitting_meV": 31}, "ground_state": {"method": "r²SCAN+rVV10", "program": "dft", "energy_above_hull_meV_per_atom": 0, "magnetic_order": "none"}, "notes_on_the_results": {"notes": ["Without the coupling, neither edge is a threefold level that lies clear of the other bands, so no split-off energy is given.", "Spins at the valence edge: the band's two branches lie 117 meV apart, with their spins roughly along [1 0 0]. The edge is a valley away from the k-points at which time reversal makes them meet, so it has no linear coefficient. Of such points the band comes nearest to the edge at the zone-boundary point k = (0.5, 0, 0), 93 meV lower, near which its branches part by 2αk, with α of 0.71 eV Å roughly along [3 0 −1] and next to nothing across it.", "Spins at the conduction edge: the band's two branches lie 31 meV apart, with their spins roughly along [1 0 0]. The edge is a valley away from the k-points at which time reversal makes them meet, so it has no linear coefficient. Of such points the band comes nearest to the edge at the zone-boundary point k = (0.5, 0.5, −0.5), 162 meV higher, near which its branches part by 2αk, with α of 0.94 eV Å along [0 1 0] and next to nothing across it."]}, "run_times": {"this_property": ["r²SCAN single point, 2 runs (10 atoms): 27 s (36 k-points) and 77 s (128 k-points) on 4 vCPUs (Intel Xeon).", "r²SCAN single point with band energies (10 atoms, 36 k-points, bands at 78 k-points): 31 s on 16 vCPUs (Intel Xeon).", "r²SCAN single point with band energies (10 atoms, 36 k-points, bands at 27 k-points): 88 s on 4 vCPUs (Intel Xeon).", "r²SCAN+SOC single point with band energies (10 atoms, 36 k-points, with a search for the band edges over many further k-points): 19 min on 16 vCPUs (Intel Xeon).", "Together these used 5.4 vCPU-hours."]}}